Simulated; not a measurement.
{"formula": "Cs4RbCa3Br12", "space_group": "Im-3m", "property": "electric field gradients and quadrupole couplings", "method": {"name": "r²SCAN+rVV10", "program": "dft", "known_error": "In our tests on 74 crystals, 83 quadrupole couplings of various elements lay typically 10% from the measured ones, and within 25% four times in five, though small ones can be far off."}, "notes": ["The gradients are for atoms at rest. Vzz is the tensor's principal value of largest size. A coupling is the size of eQVzz/h, for the isotope's tabulated quadrupole moment Q (Stone, IAEA, INDC(NDS)-0833, 2021). A site's number counts its element's sites in the structure's order."], "caution": "Some of these results are doubtful; see the notes after them.", "structure": {"cell": {"a": 11.621}, "sites": [["Cs", "8c", 0.25, 0.25, 0.25], ["Rb", "2a", 0, 0, 0], ["Ca", "6b", 0, 0.5, 0.5], ["Br", "12d", 0.25, 0, 0.5], ["Br", "12e", 0.2653, 0, 0]], "relaxed_in": "r²SCAN+rVV10", "starting_structure": "a calculated one from the Alexandria database"}, "values": {"sites": {"Cs": {"Vzz_1e21_V_per_m2": 0.04, "asymmetry": 0.0, "isotope": "133Cs", "quadrupole_coupling_size_MHz": 0.0037, "highest_NQR_line_MHz": 0.0008}, "Rb": {"Vzz_1e21_V_per_m2": 0.0}, "Ca": {"Vzz_1e21_V_per_m2": -3.27, "asymmetry": 0.0, "isotope": "43Ca", "quadrupole_coupling_size_MHz": 3.22, "highest_NQR_line_MHz": 0.691}, "Br1": {"Vzz_1e21_V_per_m2": 3.62, "asymmetry": 0.0, "Vzz_axis": "along ⟨100⟩ (towards a neighbouring Ca)", "isotope": "79Br", "quadrupole_coupling_size_MHz": 27.0, "highest_NQR_line_MHz": 13.5}, "Br2": {"Vzz_1e21_V_per_m2": -4.84, "asymmetry": 0.0, "Vzz_axis": "along ⟨100⟩ (towards a neighbouring Ca)", "isotope": "79Br", "quadrupole_coupling_size_MHz": 36.1, "highest_NQR_line_MHz": 18.1}}}, "ground_state": {"method": "r²SCAN+rVV10", "program": "dft", "energy_above_hull_meV_per_atom": 97, "magnetic_order": "none"}, "notes_on_the_results": {"notes": ["By Löwdin's projections, Br1's p orbital along the axis of Vzz holds 1.80 electrons, and the two across it 1.83 each on average; Br2's p orbital along the axis of Vzz holds 1.85 electrons, and the two across it 1.83 each on average. These counts move charge from anions to cations, so they compare only between sites with like neighbours, and to about 0.03 electron. In our tests an imbalance of under 0.2 electron followed the gradient poorly.", "At Cs and Ca, a coarser mesh of k-points may change the gradient by up to a quarter, or by 0.04 × 10²¹ V/m² where it is small.", "The remaining notes are on the crystal's structure and ground state.", "The ground state's Fermi level lies less than 0.1 eV below a gap of about 5.0 eV, with 1 hole between them for every 20 atoms. A functional without exact exchange, or a high symmetry, can spread out a carrier that the real crystal traps.", "In our runs, under 1% of the halogen-rich crystals that began from a measured structure were metals without moments. So the real crystal may distort, split its valences or take moments, and have a gap, though HSE06 seldom opened one in such a metal's own structure."]}, "run_times": {"this_property": ["r²SCAN+rVV10 single point with electric field gradients, 2 runs (20 atoms): 11 s (7×7×7 k-mesh) and 13 s (5×5×5 k-mesh) on 16 vCPUs.", "r²SCAN+rVV10 single point (20 atoms, 5×5×5 k-mesh): 20 s on 16 vCPUs (Intel Xeon).", "Together these used 12 vCPU-minutes."]}}